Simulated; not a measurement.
{"formula": "EuMgF4", "space_group": "Cmcm", "property": "refractive index and optical absorption", "method": {"name": "r²SCAN by independent particles, moved to HSE06's gap, without excitons, local fields, phonons or spin–orbit coupling", "program": "dft", "known_error": "We have no test on magnets, and in our tests on 54 other crystals with direct gaps over 1.2 eV, it missed the refractive index measured below the gap by 3% on average."}, "notes": ["The onsets share the error of HSE06's gap. In our tests on three rock-salt chalcogenides of divalent europium, HSE06's gap was 1 to 1.5 eV narrower than the measured one, and we have no test on its other compounds.", "The remaining notes are on the crystal's structure and ground state.", "A real form can lie above another if it is made at high pressure or temperature. DFT can also misrank two forms, as r²SCAN puts rutile above anatase, and hcp Co above bcc.", "r²SCAN can make the volume of a compound of divalent Eu 5% too small.", "r²SCAN puts europium's filled 4f states too high, so the real gap may be much wider than r²SCAN's.", "r²SCAN can choose the wrong magnetic order, or give one to a crystal that really has none."], "caution": "Some of these results are doubtful; see the notes after them.", "structure": {"cell": {"a": 4.04, "b": 14.453, "c": 5.515}, "sites": [["Eu", "4c", 0, 0.3396, 0.25], ["Mg", "4c", 0, 0.0911, 0.25], ["F", "4a", 0, 0, 0], ["F", "4c", 0, 0.5991, 0.25], ["F", "8f", 0, 0.1886, 0.0022]], "relaxed_in": "r²SCAN", "starting_structure": "a calculated one from the Materials Project"}, "values": {"refractive_index_at_long_wavelengths": 1.5, "electronic_permittivity": 2.26, "refractive_index_at_589_nm": 1.52, "refractive_index_at_589_nm_by_polarisation": {"along a": 1.52, "along b": 1.51, "along c": 1.52}, "birefringence_at_long_wavelengths": 0.014, "birefringence_at_589_nm": 0.014, "abbe_number": 44, "onset_of_direct_absorption_at_1_per_μm_eV": 4.35, "onset_above_band_gap_eV": 1.2, "onset_of_direct_absorption_at_10_per_μm_eV": 5.15, "direct_absorption_at_589_nm_per_μm": 0, "efficiency_of_an_ideal_solar_cell_0.5_μm_thick_by_direct_absorption_percent": 0.4}, "ground_state": {"method": "r²SCAN", "program": "dft", "energy_above_hull_meV_per_atom": 54, "magnetic_order": "ferromagnetic", "kind_of_order_is_decided_in_this_method": false}, "notes_on_the_results": {"notes": ["Every transition is moved up by 2.38 eV, which makes the least direct gap 3.16 eV, as in HSE06. That is also its band gap.", "The transition across r²SCAN's least direct gap, at Γ, is forbidden or nearly so: its Kane energy 2|p|²/m is under 0.01 eV. No transition at that point up to 3.0 eV higher has a mean Kane energy of 1 eV.", "Direct absorption that is under 1 per μm, but can still matter in a thick piece, begins at the least direct gap of 3.16 eV.", "The polarisations' onsets lie close together: their spread, from where one reaches 1 per μm to where all do, is 0.08 eV.", "Up to 10 eV, the mean ε₂, smoothed, has peaks of 1.1 at 6.0 eV, 0.44 at 7.1 eV and 0.27 at 7.8 eV.", "Sunlight (AM1.5G) offers 1.2 mA/cm² above the band gap of 3.16 eV, of which a film 500 nm thick on a mirror, with no reflection at its front, absorbs 0.1. With only the radiative loss of a perfect absorber with that gap, a film's efficiency would be 0.4%. That is as uncertain as the absorption near the edge.", "The shift exceeds the gap that it corrects, so the strength of the absorption near the edge is uncertain. Where that absorption is strong, the index is uncertain too, even at long wavelengths. In a magnet one shift for all transitions is crude, and those within an ion's own shell, which colour many such crystals, are missing. r²SCAN misplaces the f levels of Eu, so the transitions from or to them are unreliable.", "The remaining notes are on the crystal's structure and ground state.", "Another structure of this formula, one built by analogy in space group Cmc2_1, lies 35 meV per atom below the crystal.", "The magnetic order is undecided, since the lowest states are too close to rank with confidence.", "The gap depends on the order: in r²SCAN and on the same k-points, another state, with opposed spins and no net moment, has a gap that is 0.21 eV wider."]}, "run_times": {"this_property": ["HSE06 single point (12 atoms, 48 k-points, spin-polarised): 20 s on 16 vCPUs (AMD EPYC).", "r²SCAN single point with independent-particle optics, 2 runs (12 atoms, 240 k-points, spin-polarised): 73 s (1 k-point for the optics, 40 empty bands) and 11 min (60 empty bands) on 4 vCPUs (AMD EPYC).", "Together these used 52 vCPU-minutes."]}}